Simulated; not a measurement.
{"formula": "Ca2C3", "space_group": "Fdd2", "property": "band gap under pressure", "method": {"name": "r²SCAN, from cells of slightly less and more volume with the shape and atoms relaxed, at 0 K", "program": "dft", "known_error": "In our tests of r²SCAN on nine mostly stiff crystals without moments, the gap's dE/d ln V was on average 1.0 eV from the measured one and its dE/dP 7 meV per GPa, though a soft crystal's error per GPa can be many times that."}, "notes": ["The remaining notes are on the crystal's structure and ground state.", "The gap in r²SCAN is typically 20 to 30% too narrow, by our tests."], "caution": "Some of these results are doubtful; see the notes after them.", "structure": {"cell": {"a": 11.87, "b": 14.016, "c": 3.869}, "sites": [["Ca", "16b", 0.0424, 0.1581, 0], ["C", "8a", 0, 0, 0.2702], ["C", "16b", 0.1113, 0.4923, 0.7459]], "relaxed_in": "r²SCAN", "starting_structure": "a calculated one from the Alexandria database"}, "values": {"gap_slope_with_pressure_meV_per_GPa": -27.7, "gap_slope_with_log_volume_eV": 1.49, "least_direct_gap_slope_with_log_volume_eV": 1.24, "hydrostatic_bulk_modulus_GPa": 53.9}, "measured": ["Measured on Ca2C3 (monoclinic C2/m): bulk modulus 84 GPa (synchrotron powder XRD on decompression)."], "ground_state": {"method": "r²SCAN", "program": "dft", "energy_above_hull_meV_per_atom": 143, "band_gap_eV": 1.36, "magnetic_order": "none"}, "notes_on_the_results": {"notes": ["With 2% less and more volume (steps of 0.02 in ln V), and the shape and atoms relaxed, the pressure changes by +1.12 and −1.04 GPa, which is a bulk modulus of 53.9 GPa. Each 1% of volume changes a by 0.10%, b by 0.30% and c by 0.60%.", "The r²SCAN gap changes by −31 meV when squeezed and by +28 meV when stretched, so dE/d ln V is 1.49 eV and dE/dP is −27.7 meV per GPa.", "The least direct gap changes by −26 meV when squeezed and by +23 meV when stretched, so its dE/d ln V is 1.24 eV and its dE/dP is −23.1 meV per GPa.", "In this method a strain lowers the structure's energy, so it is mechanically unstable, and these results are for it with its symmetry kept.", "The remaining notes are on the crystal's structure and ground state.", "Started from a learned potential's guess instead, DFT relaxes the crystal into another form, with space group Fdd2 and 15.94 Å³ per atom, which is 85 meV per atom lower.", "The crystal lies 143 meV per atom above another structure of this formula, one from our own calculations in space group C2/m."]}, "run_times": {"this_property": ["r²SCAN relaxation in a fixed cell, 6 runs (10 atoms, 375 k-points): from 9 s (2 steps) to 33 s (4 steps) on 16 vCPUs, summing to 99 s.", "r²SCAN single point with band energies, 3 runs (10 atoms, 81 k-points, bands at 49 k-points): 27 to 28 s each on 4 vCPUs (Intel Xeon), summing to 82 s.", "Together these used 32 vCPU-minutes."]}}